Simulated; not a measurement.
{"formula": "La2GaN3", "space_group": "C2/c", "property": "quasiparticle band gap", "method": {"name": "G₀W₀ from r²SCAN, without phonons or spin–orbit coupling, but for the values that name the coupling", "program": "dft", "known_error": "In our tests on 44 semiconductors without heavy atoms, none an oxide, G₀W₀ from r²SCAN missed the measured band gap by 0.15 eV on average, and was more often too wide."}, "notes": ["For the gap with spin–orbit coupling, each band edge is moved as the coupling moves it in r²SCAN.", "The DFT code gives the quasiparticle levels, and our own scripts extrapolate them in plane waves and k-points and interpolate them onto a denser mesh of k-points.", "Coordinates of k are in the reciprocal axes of the conventional cell."], "values": {"band_gap_eV": 2.61, "gap_type": "indirect", "valence_top_at": "Γ", "conduction_bottom_at": "zone-boundary point k = (0, 1, 0)", "least_direct_gap_eV": 2.81, "least_direct_gap_at": "zone-boundary point k = (0, 1, 0)", "numerical_error_eV": 0.07, "quasiparticle_weight_at_valence_top": 0.76, "quasiparticle_weight_at_conduction_bottom": 0.8, "gap_between_the_same_states_in_r²SCAN_eV": 2.08, "gap_between_the_same_states_with_bare_exchange_eV": 9.0, "band_gap_with_spin_orbit_eV": 2.61, "least_direct_gap_with_spin_orbit_eV": 2.8}, "structure": {"cell": {"a": 5.714, "b": 10.932, "c": 11.993, "beta": 93.48}, "sites": [["La", "8f", 0.2391, 0.1053, 0.4252], ["La", "8f", 0.2395, 0.2068, 0.8491], ["Ga", "8f", 0.2308, 0.4985, 0.3372], ["N", "4e", 0, 0.5982, 0.25], ["N", "4e", 0, 0.9926, 0.25], ["N", "8f", 0.1741, 0.3229, 0.3703], ["N", "8f", 0.2176, 0.1005, 0.0286]], "relaxed_in": "r²SCAN", "starting_structure": "a calculated one from the Materials Project"}, "ground_state": {"method": "r²SCAN", "program": "dft", "energy_above_hull_meV_per_atom": 0, "band_gap_eV": 2.08, "magnetic_order": "none"}, "notes_on_the_results": {"notes": ["On 24 k-points, with the screening and the empty bands cut off at 100 eV, G₀W₀'s gap is an unconverged 2.29 eV. Extrapolating the mesh, from 9 and 24 points, changes that by 0.00 eV. Extrapolating the basis, by runs with harder PAW files and cutoffs of up to 260 eV on a coarser mesh, and by a remainder that is fitted to higher cutoffs in small cells, changes it by +0.32 eV. The numerical error is about ±0.07 eV, mostly from the basis.", "Spin–orbit coupling changes r²SCAN's gap by under 0.02 eV."]}, "run_times": {"this_property": ["G₀W₀@r²SCAN quasiparticle energies with their ground state, 3 runs (24 atoms): from 26 s (9 k-points, 949 bands, 100 eV screening cutoff) to 75 s (4 k-points, 1,915 bands, 165 eV screening cutoff) on 16 vCPUs (AMD EPYC), summing to 2.3 min.", "G₀W₀@r²SCAN quasiparticle energies with their ground state, 2 runs (24 atoms): 76 s (24 k-points, 949 bands, 100 eV screening cutoff) and 2.7 min (4 k-points, 3,675 bands, 260 eV screening cutoff) on 60 vCPUs (Intel Xeon).", "G₀W₀@r²SCAN quasiparticle energies with their ground state (24 atoms, 4 k-points, 949 bands, 100 eV screening cutoff): 59 s on 4 vCPUs (AMD EPYC).", "r²SCAN single point with band energies, 2 runs (24 atoms, 30 k-points): 18 s (bands at 2 k-points) and 27 s (bands at 9 k-points) on 4 vCPUs (AMD EPYC).", "r²SCAN+SOC single point with band energies (24 atoms, 30 k-points, with a search for the band edges over many further k-points): 36 s on 16 vCPUs (AMD EPYC).", "Together these used 4.8 vCPU-hours."]}}